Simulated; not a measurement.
{"series": "Crystals of M(C8H7F3NO2)3 (C8H7F3NO2 is Cc1nc(C=C([O-])C(F)(F)F)oc1C)", "what_changes": "the metal M, or the crystal's form", "about": "These values are gathered from the members' own records, and the series may have further members that aren't given here. A pair of members is compared in the methods that have both. The methods disagree on it if two put it in opposite orders, each by more than any stated margin, and it's otherwise too close to tell if one is within that margin. Signs are counted likewise. A percentage is null where the mean size is within the margin. Agreement between methods doesn't show that they're right.", "quantities": [{"quantity": "the static energy of sublimation, in kJ/mol", "methods_and_checks": ["Plane-wave PAW DFT in VASP 6.6.1, at 520 eV, without spin–orbit coupling. rev-vdW-DF2 relaxed the crystal, with its cell and in its starting symmetry unless a mode at Γ proved clearly unstable, and the free molecule. r²SCAN-D4, r²SCAN+rVV10 and, in all but the dearest crystals, PBE0-D4 are single points on those structures. The compound is taken to stay this crystal and to evaporate whole: melting, other crystal forms, the loss of a ligand and decomposition weren't calculated, so a value doesn't show that it can be sublimed. In a check against measurements, rev-vdW-DF2 met our marks for enthalpies and temperatures, but missed our mark for changes between like compounds. They're mostly halides, carbonyls, cyclopentadienyls and β-diketonates, with no amide or alkoxide. Some vibrations, single points and gases' shapes were redone after its first scores. On 69 measured crystals the enthalpy's mean error was 13% in rev-vdW-DF2, 13% in r²SCAN-D4, 19% in r²SCAN+rVV10 and 11% in PBE0-D4, with biases of +8%, +3%, +17% and +3%. Part of that is the measurements', as two of one compound differ by 13% on average, in the 39 that have several. In rev-vdW-DF2 the change between 92 like pairs was off by 14 kJ/mol (81% of its mean size), with the right sign in 40 of the 53 changes of 10 kJ/mol or more. On 29, the kelvins at which a measured pressure is reached were off by 8%, 12%, 8% and 12%, in that order of methods, and the pressures by a mean 1.0, 1.6, 1.0 and 1.7 powers of ten. For the 16 metal-organics, hypothetical packings included, log10 of the calculated pressure over the measured one averaged +1.2, +1.9, +0.1 and +2.4, and 9 M(acac)3's entropies of sublimation were 12 to 20% too high, which r²SCAN+rVV10's high enthalpies offset. Hypothetical packings were off by 24% in 25 enthalpies and 15% in 6 temperatures, in rev-vdW-DF2. The worst temperature, ZrBr4's, was off by -44%."], "members": [{"member": "Al(C8H7F3NO2)3 in Pbca, COD 4341940", "rev-vdW-DF2": 157.8, "r²SCAN-D4": 148.3, "r²SCAN+rVV10": 174.5, "PBE0-D4": 135.9}, {"member": "V(C8H7F3NO2)3 in P2_1/c, COD 7046036", "rev-vdW-DF2": 169.0, "r²SCAN-D4": 158.8, "r²SCAN+rVV10": 188.8, "PBE0-D4": 142.6}, {"member": "Ga(C8H7F3NO2)3 in Pbca, hypothetical, packed as its analogue in COD 4341940", "rev-vdW-DF2": 159.3, "r²SCAN-D4": 151.3, "r²SCAN+rVV10": 177.4, "PBE0-D4": 138.5}, {"member": "In(C8H7F3NO2)3 in Pbca, hypothetical, packed as its analogue in COD 4341940", "rev-vdW-DF2": 171.1, "r²SCAN-D4": 160.6, "r²SCAN+rVV10": 190.2, "PBE0-D4": 146.5}], "agreement": {"margin": 2.0, "all methods": {"on_each_member's_sign": {"agree": 4, "disagree": 0}, "on_each_pair's_order": {"agree": 4, "disagree": 0, "too_close_to_tell": 2}}, "r²SCAN-D4 against rev-vdW-DF2": {"on_each_member's_sign": {"agree": 4, "disagree": 0}, "on_each_pair's_order": {"agree": 4, "disagree": 0, "too_close_to_tell": 2}, "mean_difference": -9.55, "mean_absolute_difference_as_percent_of_the_mean_size": 5.8, "mean_absolute_difference_in_changes_between_members_as_percent_of_their_mean_size": 16.5}, "r²SCAN+rVV10 against rev-vdW-DF2": {"on_each_member's_sign": {"agree": 4, "disagree": 0}, "on_each_pair's_order": {"agree": 4, "disagree": 0, "too_close_to_tell": 2}, "mean_difference": 18.4, "mean_absolute_difference_as_percent_of_the_mean_size": 11.2, "mean_absolute_difference_in_changes_between_members_as_percent_of_their_mean_size": 20.8}, "PBE0-D4 against rev-vdW-DF2": {"on_each_member's_sign": {"agree": 4, "disagree": 0}, "on_each_pair's_order": {"agree": 5, "disagree": 0, "too_close_to_tell": 1}, "mean_difference": -23.4, "mean_absolute_difference_as_percent_of_the_mean_size": 14.3, "mean_absolute_difference_in_changes_between_members_as_percent_of_their_mean_size": 39.3}}}]}